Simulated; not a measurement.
{"formula": "Sr3Al2P4", "space_group": "C2/c", "property": "point defect", "of": {"defect": "O on P's site", "site": ["P", "8f", 0.1608, 0.0789, 0.5789]}, "method": {"name": "HSE06 supercell at one k-point, with the atoms held where r²SCAN left them after a search in PBEsol, and corrected for its size", "program": "VASP 6.6.1, with our DFT code for the band gap and the permittivities, and pydefect 0.10.1 for the correction", "known_error": "Twenty donors' levels were 0.13 eV from measured ones on average, but the eight deeper than 0.1 eV were 0.3 off and the worst 1.2."}, "notes": ["Charges from +1 to −1 were calculated, in a supercell of 54 atoms whose images lie 10.2 Å apart. There, at one mean-value k-point, away from Γ, VASP relaxed twelve defect structures with PBEsol, and then, with r²SCAN, the best at each charge that the defect held. A relaxation stops, often at its first step in the second functional, once it is predicted to gain under 4 meV more in the first or 8 meV in the second, and that gain is counted. One that runs out of steps may have up to 50 meV left. The size correction (after Kumagai and Oba) uses a static permittivity of 13.3 to 17.2 by axis. Of two sites it is on the one that is lowest at a charge of +1, by 0.24 eV in PBEsol. Its other charges were started only there, and on another site its levels may differ.", "Only the nearest neighbours are listed, so longer bonds may be left out.", "The remaining notes are on the crystal's structure and ground state.", "The gap in r²SCAN is typically 20 to 30% too narrow, by our tests."], "caution": "The crystal's structure or ground state is in some doubt; see the notes after the results.", "values": {"host_band_gap_eV": 1.98, "stable_charges": [1, -1], "further_charges_may_be_stable": true, "transition_levels": [{"charges": "+1/-1", "above_valence_band_eV": 1.74, "below_conduction_band_eV": 0.24}]}, "structure": {"cell": {"a": 13.199, "b": 10.184, "c": 6.682, "beta": 91.21}, "sites": [["Sr", "4e", 0, 0.0983, 0.25], ["Sr", "8f", 0.1226, 0.3692, 0.5427], ["Al", "8f", 0.2051, 0.1231, 0.9197], ["P", "8f", 0.1186, 0.3225, 0.0237], ["P", "8f", 0.1608, 0.0789, 0.5789]], "relaxed_in": "r²SCAN", "starting_structure": "a calculated one from the Materials Project"}, "ground_state": {"method": "r²SCAN", "program": "our DFT code", "energy_above_hull_meV_per_atom": 0, "magnetic_order": "none"}, "notes_on_the_results": {"notes": ["VASP then ran HSE06 on three of the defect's structures and on the perfect cell, with the atoms held. Those are the states that were stable in r²SCAN or might become so, and the hybrid hasn't tested any other charge. The valence-band top is the perfect cell's highest level, moved by r²SCAN's step from its k-point to the true top, and the gap of 2.0 eV is HSE06's by our DFT code.", "As the Fermi level rises through the gap, the defect's charge goes from +1 to −1. (+1/−1) lies 1.74 eV above the valence-band top and 0.24 eV below the conduction-band bottom. It takes more than one electron at once, but there the charge 0 lies 0.08 eV higher, so near that a negative U isn't shown.", "Counting from the valence-band top, the study from r²SCAN's energies, in the same gap, has (+1/0) at 1.74 eV; (0/−1) at 1.74 eV.", "At a charge of +1, it has 2 Al at 1.85 Å and 2 Sr at 2.84 to 3.06 Å, where P had 2 Al at 2.39 Å and 4 Sr at 3.01 to 3.03 Å (of which 2 Sr are now 3.56 to 3.71 Å away), and lies 0.6 Å off the site. At a charge of −1, it has 1 Al at 1.76 Å and 3 Sr at 2.38 to 2.99 Å, where P had 2 Al at 2.39 Å and 4 Sr at 3.01 to 3.03 Å (of which 1 Sr is now 3.44 Å away and 1 Al is now 3.44 Å away), and lies 1.0 Å off the site, and one Sr atom has moved 0.8 Å towards the defect's site.", "The remaining notes are on the crystal's structure and ground state.", "Learned potentials relaxed some other structures of this formula and put them higher, and DFT didn't calculate them, so one may still be lower."]}, "run_times": {"this_property": ["Our DFT code, r²SCAN single point (18 atoms, 24 k-points): 9 s on 4 vCPUs (AMD EPYC).", "Our DFT code, HSE06 single point (18 atoms, 36 k-points): 84 s on 32 vCPUs (AMD EPYC).", "Our DFT code, r²SCAN single point with band energies (18 atoms, 50 k-points, bands at 4 k-points): 13 s on 4 vCPUs (AMD EPYC).", "Our DFT code, r²SCAN DFPT Γ-point phonons, permittivity and Born charges with their ground state (18 atoms, 32 k-points, further k-points of its own for the field's response): 81 s on 16 vCPUs (AMD EPYC).", "pydefect, finite-size charge corrections, 17 runs: 2 to 4 s each on 4 vCPUs, summing to 46 s.", "Its runs, timed or not, include those on the perfect crystal, and the semilocal search for the defect's structures."]}}